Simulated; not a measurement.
{"formula": "CuFeSe2", "space_group": "P-42m", "property": "band gap", "method": {"name": "HSE06, without phonons or spin–orbit coupling", "program": "dft", "known_error": "In our tests on 44 magnetic insulators of 3d metals, HSE06 missed the measured gap, mostly an edge of absorption, by 0.7 eV on average, and was usually too wide."}, "notes": ["Whether the gap is direct is judged in the zone of the magnetic cell, which is twice as large as the crystal's primitive cell and folds its bands.", "HSE06 can open a false gap in a magnetic chalcogenide, pnictide or intermetallic compound of V, Cr, Fe, Co or Ni that is really a metal, or make a real gap far too wide: in one of our tests three times the measured one.", "The remaining notes are on the crystal's structure and ground state.", "A real form can lie above another if it is made at high pressure or temperature. DFT can also misrank two forms, as r²SCAN puts rutile above anatase, and hcp Co above bcc.", "r²SCAN's large moments can open a gap in a chalcogenide or pnictide of Fe, Co or Ni that is really a metal, as FeSe is, though a real gap may also be over twice as wide.", "r²SCAN can choose the wrong magnetic order, or give one to a crystal that really has none."], "caution": "The crystal's structure or ground state is in some doubt; see the notes after the results.", "values": {"band_gap_eV": 1.33, "gap_type": "indirect", "least_direct_gap_eV": 1.64}, "structure": {"cell": {"a": 5.53, "c": 5.45}, "sites": [["Cu", "1a", 0, 0, 0], ["Cu", "1c", 0, 0, 0.5], ["Fe", "2e", 0.5, 0, 0], ["Se", "4n", 0.2599, 0.2599, 0.2549]], "relaxed_in": "r²SCAN", "starting_structure": "a measured one from the Crystallography Open Database"}, "ground_state": {"method": "r²SCAN", "program": "dft", "energy_above_hull_meV_per_atom": 25, "band_gap_eV": 0.45, "magnetic_order": "antiferromagnetic"}, "notes_on_the_results": {"notes": ["The remaining notes are on the crystal's structure and ground state.", "The crystal's relaxation began in space group P-42c with 16 atoms in the primitive cell, and ended within 0.03 Å of the higher symmetry of space group P-42m.", "The crystal lies 25 meV per atom above another structure of this formula, one from our own calculations in space group P-42m too but with its atoms arranged differently."]}, "run_times": {"this_property": ["HSE06 single point with band energies (16 atoms, 32 k-points, bands at 2 k-points, spin-polarised): 2.5 min on 16 vCPUs (AMD EPYC)."]}}